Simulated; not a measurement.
{"title": "A matched pair for the selective deposition of Ru: Ru(EtCp)₂, with Hacac as the inhibitor, on Ru(0001) and on Al₂O₃", "precursor": "Ru(EtCp)₂ [bis(ethylcyclopentadienyl)ruthenium]", "inhibitor": "Hacac [acetylacetone (enol)]", "co-reactant": "H₂ [hydrogen]", "series": ["Selective deposition: Ru(EtCp)₂ [bis(ethylcyclopentadienyl)ruthenium], after each inhibitor, on two surfaces. The first is bare Ru(0001), and the second is amorphous Al₂O₃ with 7.2 OH per nm²", "Selective deposition: Ru(EtCp)₂ [bis(ethylcyclopentadienyl)ruthenium], after Hacac [acetylacetone (enol)], on two surfaces. The first is bare Ru(0001), and the second is each member in turn"], "method": "Plane-wave PAW DFT, on periodic slabs. Learned potentials quenched any glass and proposed the poses and paths, and r²SCAN+rVV10 refined the lowest, so it gives the structures, bond lengths and charges. The other functionals' energies are single points on those structures, with hybrids only where the slab has a gap. A lower pose or path may exist, and only a few sorts of first reaction were searched. On a layer those were up to three sorts at what is left of the surface, and one attack on the inhibitor.", "known_errors": "Such calculations failed our test of whether they predict a measured selectivity. A kinetic rule, which we fixed beforehand, turned their energies into a call of growth on one surface, on the other, or with no selectivity. It was right for 22 of 50 published cases (44%), where always saying “no selectivity” is right for 25. Of the 25 selective cases it got 6 and had 3 backwards, and it called 9 of the other 25 selective. Where all the functionals agreed it was right for 19 of 38. On 24 further cases it got 11, as does that same guess. This tests the slabs, the energies and that rule together, and says nothing of any one energy's accuracy. The simpler comparisons of rates that are given here weren't tested themselves, and neither they nor the methods' agreement should be read as a forecast of whether or where a film grows. Each surface is one small, ideal patch, which is taken to stay as it is. A rate is that of the most reactive site that was found, however scarce, so a face with few such sites can seem as reactive as one with many. Steps, grain boundaries, dirt, later reactions, the precursor's decomposition in the gas and the growth of nuclei are left out, so a ratio of first steps' rates isn't a film's selectivity. This method's transition states missed our check against measurements: r²SCAN+rVV10 put 18 of 19, mostly of small molecules on silicon and metals, lower against the gas than experiments do, and was off by 0.38 eV on average (76% of their mean size, or 3.7 decades in a rate at 250 °C), and rev-vdW-DF2 by 0.30 eV (59%). A second check judged r²SCAN+rVV10's mean errors by pass marks that we fixed beforehand. Its measurements are mostly of small molecules, and its desorptions mostly of weakly bound ones, near 200 K. The 55 free-energy barriers to desorption from metals were 22% off, mostly too high, which passes, but is no better than guessing one value for all (rev-vdW-DF2 was 30% off, mostly too low, and misses). Without Au and Ag r²SCAN+rVV10's error is 32%, which would miss. The 31 on bare oxides and graphite were 18% off, which passes (rev-vdW-DF2 was 29% off, and misses). The 20 prefactors of desorption were 1.5 decades off, mostly too high, which only just passes, but is no better than guessing one value for all. The 16 free-energy barriers to a first reaction on metals were 26% off, mostly too low, which misses (rev-vdW-DF2 was 26% off, mostly too low, and misses). The 14 free-energy barriers to a layer's decomposition on metals were 51% off, mostly too high, which misses, and is no better than guessing one value for all (rev-vdW-DF2 was 50% off, and misses). The worst was four times too high, in a perfect layer that left its fragments no free site, and 3 more layers gave no value. The 10 chances that a precursor reacts at a collision were 4.2 decades off, too high in 8, which misses, and is no better than guessing one value for all (rev-vdW-DF2 was 4.0 decades off, too high in 8, and misses). About half of those references are our estimates from the dose that saturates a face, whereas the calculation is for its best site. The 12 chances that H₂ or CH₄ reacts at a collision with a metal were 1.6 decades off, too high in 12, which passes (rev-vdW-DF2 was 1.0 decades off, too high in 10, and passes). The 43 full layers' densities were 27% off, which misses. On metals the outcome was right for 42 of 43 molecules that react on heating, and 18 of 27 that leave whole, which misses. Another 5 of its slowest cases hadn't ended. No rate was checked for a precursor of Mo, Ru or Hf, on a native oxide, or for any precursor on a layer. The Al₂O₃ slab isn't in its lowest form. The values here count from the slab as it was prepared, unless they say otherwise.", "definitions": "Energies are electronic ones, in eV, with no zero-point term. A binding energy, a top and a reaction energy count from the surface and the molecule apart, and are negative where they lie lower. A reaction's top is its highest saddle, or what stands in for one, and its products may lie higher still. Its barrier is that top above the whole molecule's bound state, as it's given. No barrier was searched between that state and the gas or a path's start, so the desorption barrier is taken as the binding's size. A reaction's values are those of the site where its path was followed, and its product may lie lower at another. A table of the fastest reaction's rates takes each method's own fastest at each temperature. But on a layer each reaction's way in from the gas was followed too, and gives the top where it's the harder step. A layer's loss counts from the intact layer, with any co-reactant apart. It's that of one of the better-held molecules, so a weaker one may go sooner, and the last ones later. A method that has no value for it is given r²SCAN+rVV10's in the fates. Those and the uptakes are a freshly dosed layer's, before any co-reactant. A star marks what is bound to the surface, and ·H a molecule or ligand that has taken up a hydrogen.", "rates": {"about": "Rates are by transition-state theory, from each named method's energies on r²SCAN+rVV10's structures, with a value for each temperature. The spread is the range of the methods' logarithms. rev-vdW-DF2 and optB88-vdW are close kin, so their agreement shows little. Gases are ideal, with their translation, rigid rotation, symmetry number and spin. Calculated vibrations are r²SCAN+rVV10's harmonic ones, of the whole molecule and of the surface's light atoms that it engages. A small imaginary one counts as real, and any under 50 cm⁻¹ is raised to that. Estimated vibrations come from a rule of ours, which turns a gas's rigid motions into soft vibrations and is fitted to calculated ones, so their prefactors are only typical ones. On 919 calculated states, most of them outside that fit, it misses the free energy's thermal part by 12% on average (about 13-fold in a rate at 280 °C), and by far more with bulky ligands, so it's shifted to match a like calculated state where there is one. For a bulky precursor that is bonded or reacting on an insulator's layer, that shift instead comes from fits of ours to how tightly its structure is held, made on about 4,000 calculated states. With each face left out in turn, they miss those states' thermal part by 5% on average (about threefold in a rate at 250 °C). They're less sure in the most crowded states, and at a top that is no saddle. On a conductor's layer the same fits are used, and are less sure, since they were made on insulators. They're corrected there by half of their mean miss on the clean face, for that precursor or else for others. Every site is taken to cover 0.2 nm², to match the calculated one, to ignore its neighbours and to trap each molecule that strikes it while it's empty. Desorption follows from that by detailed balance. “At once” marks a constant over kT/h, about 10¹³ s⁻¹, where this theory fails and no spread is given. A reaction's rate is how fast an unreacted site is converted for good, if that were its only reaction. A product can fall back until its by-product leaves, or until a further step uses it up, which is assumed to take a second. Only the time that a site spends unreacted is counted, so a rate can exceed that step's. A layer's group that leaves as a molecule counts as lost only once it's in the gas. An H atom that splits off an arriving molecule on a metal is assumed not to return. The rate includes the wait for a molecule, so it can't exceed the collisions, and methods that all reach that limit may still differ on the barrier. Tunnelling, other conformers and a weakly bound molecule's free gliding are left out, so the spread isn't the whole error. These are single steps on an ideal face, and not rates of growth.", "celsius": [150, 250, 350], "pressures_Pa": {"precursor": 10, "inhibitor": 100, "co-reactant": 100}}, "surfaces": {"Ru(0001)": {"is": "bare Ru(0001)", "work_function_eV": {"r²SCAN+rVV10": 5.15}}, "Al₂O₃": {"is": "amorphous Al₂O₃ with 7.2 OH per nm²", "note": "This is one patch of 1.1 nm² of one glass, whose sites differ from each other and from other patches'.", "slab's_band_edges_from_the_vacuum_eV": {"r²SCAN+rVV10": {"highest_filled": -6.72, "lowest_empty": -2.14}, "HSE06-D3(BJ)": {"highest_filled": -7.6, "lowest_empty": -1.92}}}}, "precursor_on_the_clean_surfaces": {"Ru(0001)": {"cell": "1.01 nm², 64 atoms before the gas, 3×3 k-points and 510 eV", "doubts": ["Some of these results are doubtful; see the notes after them."], "whole_molecule": {"held_by": "3 bonds between its Ru and the face's Ru and 5 bonds between its C and the face's Ru", "shortest_distances_Å": {"its Ru to the face's Ru": 2.56, "its C to the face's Ru": 2.14}, "its_most_stretched_bond": "Ru–C, by 114%", "bader_charge_of_the_bound_molecule_e": -0.38, "binding_energy_eV": {"r²SCAN+rVV10": -3.15, "rev-vdW-DF2": -2.7, "optB88-vdW": -2.62, "spread": "0.53 eV (17%)"}, "vibrations": "calculated", "desorption": {"log10_prefactor_per_second_at_250_C": 18.1, "log10_rate_constant_per_second": {"r²SCAN+rVV10": [-20.3, -13.0, -8.0], "rev-vdW-DF2": [-15.0, -8.6, -4.3], "optB88-vdW": [-14.0, -7.9, -3.7], "spread": [6.3, 4.3]}}}, "fastest_reaction_by_r²SCAN+rVV10_at_250_C": {"equation": "Ru(EtCp)₂ → C₁₄H₁₇Ru* + H*, by C–H scission", "doubts": ["Its top is the highest structure on the lowest way through all that DFT's search calculated, and may be no true saddle.", "Some of these results are doubtful; see the notes after them."], "sort": "scission of one of its C–H bonds", "lengths_at_its_top_Å": {"C–H, parting": 1.44}, "bader_charge_of_the_gas's_atoms_at_its_end_e": -0.59, "reaction_energy_eV": {"r²SCAN+rVV10": -3.94, "rev-vdW-DF2": -3.44, "optB88-vdW": -3.31, "spread": "0.63 eV (16%)"}, "vibrations": "calculated", "log10_prefactor_per_second_at_250_C": 13.0, "notes_on_the_results": {"doubts": ["An approximate top stands in for its transition state, so its rate is rough.", "On its path the molecule comes near its periodic image, so the values include that contact."]}}, "other_reactions": [{"equation": "Ru(EtCp)₂ → Ru(EtCp)* + EtCp*", "no_result": "DFT followed it, but its top, its product or its rate was unsound, so its values are left out. As calculated it wasn't clearly faster than those that are given, though it might be."}], "notes_on_the_results": {"doubts": ["The bound molecule comes within 2.3 Å of its periodic image, so its energy includes that contact.", "The bound molecule has a bond far longer than in the gas (Ru–C, by 114%), so it's only loosely called whole. Its binding, and the barriers that count from it, are those of a molecule that has already opened or partly come apart."]}}, "Al₂O₃": {"cell": "1.11 nm², 111 atoms before the gas, 1×1 k-points and 540 eV", "doubts": ["Some of these results are doubtful; see the notes after them."], "whole_molecule": {"held_by": "no bond or hydrogen bond, going by distances", "shortest_distances_Å": {"its Ru to the face's H": 2.82}, "bader_charge_of_the_bound_molecule_e": 0.03, "binding_energy_eV": {"r²SCAN+rVV10": -1.15, "rev-vdW-DF2": -0.99, "optB88-vdW": -1.34, "HSE06-D3(BJ)": -1.28, "ωB97M-V": -1.24, "spread": "0.35 eV (30%)"}, "vibrations": "calculated", "desorption": {"log10_prefactor_per_second_at_250_C": 17.8, "log10_rate_constant_per_second": {"r²SCAN+rVV10": [5.5, 7.8, 9.4], "rev-vdW-DF2": [7.3, 9.4, 10.7], "optB88-vdW": [3.2, 6.0, 7.9], "HSE06-D3(BJ)": [3.9, 6.6, 8.4], "ωB97M-V": [4.3, 6.9, 8.7], "spread": [4.1, 3.4, 2.8]}}}, "fastest_reaction_by_r²SCAN+rVV10_at_250_C": {"equation": "O–H* + Ru(EtCp)₂ → O–Ru(EtCp)* + EtCpH", "sort": "exchange of its EtCp with the face's O–H", "lengths_at_its_top_Å": {"O–H, parting": 1.93, "H–C, forming": 1.12, "Ru–O, forming": 3.01}, "reaction_energy_with_the_by_product_in_the_gas_eV": {"r²SCAN+rVV10": 1.49, "rev-vdW-DF2": 1.57, "optB88-vdW": 1.25, "HSE06-D3(BJ)": 1.44, "ωB97M-V": 1.45, "spread": "0.32 eV (21%)"}, "desorption_barrier_of_the_by_product_eV": {"r²SCAN+rVV10": 1.17, "rev-vdW-DF2": 1.15, "optB88-vdW": 1.24, "HSE06-D3(BJ)": 0.94, "ωB97M-V": 0.93, "spread": "0.31 eV (26%)"}, "vibrations": "calculated", "log10_prefactor_per_second_at_250_C": 11.4}, "notes_on_the_results": {"doubts": ["One of the face's protons moved to, or well towards, another atom under the bound molecule. The binding includes that, and no barrier to it was searched for."]}}}, "inhibitor_on_the_clean_surfaces": {"Ru(0001)": {"cell": "1.01 nm², 64 atoms before the gas, 3×3 k-points and 540 eV", "whole_molecule": {"held_by": "4 bonds between its C and the face's Ru, 2 bonds between its O and the face's Ru and 1 bond between its H and the face's Ru", "shortest_distances_Å": {"its C to the face's Ru": 2.18, "its O to the face's Ru": 2.11, "its H to the face's Ru": 1.83}, "its_most_stretched_bond": "C–H, by 9%", "bader_charge_of_the_bound_molecule_e": -0.6, "binding_energy_eV": {"r²SCAN+rVV10": -2.17, "rev-vdW-DF2": -1.67, "optB88-vdW": -1.52, "spread": "0.65 eV (30%)"}, "vibrations": "calculated", "desorption": {"log10_prefactor_per_second_at_250_C": 20.0, "log10_rate_constant_per_second": {"r²SCAN+rVV10": [-6.1, -1.1, 2.3], "rev-vdW-DF2": [-0.2, 3.7, 6.3], "optB88-vdW": [1.5, 7.5]}}}, "fastest_reaction_by_r²SCAN+rVV10_at_250_C": {"equation": "Hacac → C₅H₇O₂* + H*, by C–H scission", "doubts": ["Some of these results are doubtful; see the notes after them."], "sort": "scission of one of its C–H bonds", "lengths_at_its_top_Å": {"C–H, parting": 1.39}, "bader_charge_of_the_gas's_atoms_at_its_end_e": -1.01, "vibrations": "calculated", "notes_on_the_results": {"doubts": ["Its reaction energy is that of a lower form of the product, to which no way was calculated."]}}, "other_reactions": [{"equation": "Hacac → acac* + H*, by O–H scission", "doubts": ["Some of these results are doubtful; see the notes after them."], "notes_on_the_results": {"doubts": ["Its reaction energy is that of a lower form of the product, to which no way was calculated."]}}]}, "Al₂O₃": {"cell": "1.11 nm², 111 atoms before the gas, 1×1 k-points and 540 eV", "whole_molecule": {"held_by": "1 bond between its O and the face's Al and 1 hydrogen bond between its O and the face's H", "shortest_distances_Å": {"its O to the face's Al": 1.96, "its O to the face's H": 1.96}, "bader_charge_of_the_bound_molecule_e": -0.01, "binding_energy_eV": {"r²SCAN+rVV10": -1.44, "rev-vdW-DF2": -1.28, "optB88-vdW": -1.52, "HSE06-D3(BJ)": -1.39, "ωB97M-V": -1.5, "spread": "0.24 eV (17%)"}, "vibrations": "calculated", "desorption": {"log10_prefactor_per_second_at_250_C": 18.9, "log10_rate_constant_per_second": {"r²SCAN+rVV10": [3.1, 6.1, 8.2], "rev-vdW-DF2": [5.0, 7.7, 9.5], "optB88-vdW": [2.1, 5.3, 7.5], "HSE06-D3(BJ)": [3.7, 6.6, 8.5], "ωB97M-V": [2.4, 5.6, 7.7], "spread": [2.9, 2.4, 2.0]}}}, "fastest_reaction_by_r²SCAN+rVV10_at_250_C": {"equation": "OH* + Hacac → acac* + H₂O", "sort": "condensation of its O–H with the face's O–H group", "lengths_at_its_top_Å": {"O–H, parting": 1.65, "H–O, forming": 0.99, "Al–O, forming": 2.44}, "reaction_energy_with_the_by_product_in_the_gas_eV": {"r²SCAN+rVV10": -0.27, "rev-vdW-DF2": -0.13, "optB88-vdW": -0.3, "HSE06-D3(BJ)": -0.29, "ωB97M-V": -0.36, "spread": "0.23 eV (85%)"}, "the_same_with_the_product_settled_to_a_lower_form_which_the_rates_do_not_use_eV": {"r²SCAN+rVV10": -0.67, "rev-vdW-DF2": -0.56, "optB88-vdW": -0.74, "HSE06-D3(BJ)": -0.71, "ωB97M-V": -0.78, "spread": "0.22 eV (33%)"}, "desorption_barrier_of_the_by_product_eV": {"r²SCAN+rVV10": 0.91, "rev-vdW-DF2": 0.77, "optB88-vdW": 0.84, "HSE06-D3(BJ)": 0.76, "ωB97M-V": 0.88, "spread": "0.15 eV (16%)"}, "vibrations": "calculated", "log10_prefactor_per_second_at_250_C": 13.1}, "other_reactions": [{"equation": "Hacac → acac* + H*, by O–H scission", "doubts": ["Some of these results are doubtful; see the notes after them."], "notes_on_the_results": {"doubts": ["At 250 °C its product mostly falls back.", "Another proposed path, which might be lower, came to nothing in DFT.", "Its reaction energy is that of a lower form of the product, to which no way was calculated."]}}]}}, "inhibitor_layers": {"Ru(0001)": {"form": "a layer of C₅H₇O₂ from Hacac, held by C–Ru and O–Ru bonds (Hacac → C₅H₇O₂* + ½ H₂)", "molecules_in_the_cell": 4, "molecules_per_nm2": 2.5, "height_Å": 4.5, "bonds_to_the_face": {"C–Ru": {"for_each_molecule": 3.0, "mean_Å": 2.25}, "O–Ru": {"for_each_molecule": 1.8, "mean_Å": 2.17}}, "share_of_the_face_hidden_from_above": 0.89, "widest_opening_from_above_Å": 1.5, "widest_opening_with_one_missing_Å": 3.9, "energy_of_adding_the_first_eV": {"r²SCAN+rVV10": -2.35, "rev-vdW-DF2": -1.91, "optB88-vdW": -1.8, "spread": "0.55 eV (23%)"}}, "Al₂O₃": {"form": "a layer of C₅H₇O₂ from Hacac, held by O–Al bonds, in place of some of the face's OH (Hacac + OH* → C₅H₇O₂* + H₂O)", "molecules_in_the_cell": 4, "molecules_per_nm2": 3.6, "height_Å": 4.0, "bonds_to_the_face": {"O–Al": {"for_each_molecule": 2.0, "mean_Å": 1.92}}, "hydrogen_bonds": {"the face's O–H to its O": {"for_each_molecule": 0.5, "mean_Å": 2.01}}, "share_of_the_face_hidden_from_above": 0.92, "widest_opening_from_above_Å": 2.2, "widest_opening_with_one_missing_Å": 2.4, "face's_protons_left_in_the_cell": {"O–H": 4}, "energy_of_adding_the_first_eV": {"r²SCAN+rVV10": -0.67, "rev-vdW-DF2": -0.56, "optB88-vdW": -0.74, "HSE06-D3(BJ)": -0.71, "ωB97M-V": -0.78, "spread": "0.22 eV (33%)"}, "loss_by_heat": {"equation": "C₅H₇O₂* + H* → Hacac", "doubts": ["Some of these results are doubtful; see the notes after them."], "reaction_energy_with_the_by_product_in_the_gas_eV": {"r²SCAN+rVV10": 1.17, "rev-vdW-DF2": 1.03, "optB88-vdW": 1.34, "HSE06-D3(BJ)": 0.94, "ωB97M-V": 1.32, "spread": "0.40 eV (34%)"}, "vibrations": "calculated", "log10_rate_per_molecule_per_second": {"r²SCAN+rVV10": [1.0, 3.4, 5.0], "rev-vdW-DF2": [0.4, 2.9, 4.6], "optB88-vdW": [0.4, 2.8, 4.5], "HSE06-D3(BJ)": [1.9, 4.0, 5.5], "ωB97M-V": [0.4, 2.9, 4.5], "spread": [1.5, 1.2, 1.0]}, "notes_on_the_results": {"doubts": ["The layer is crowded, in that its weakest molecule gains 0.7 eV less than a lone one in r²SCAN+rVV10. Any one molecule's loss can relieve that, so a fast loss may only thin the layer."]}}, "loss_by_H₂": {"equation": "C₅H₇O₂* + H₂ → Hacac + H*", "doubts": ["Some of these results are doubtful; see the notes after them."], "reaction_energy_with_the_by_product_in_the_gas_eV": {"r²SCAN+rVV10": 2.18, "rev-vdW-DF2": 1.85, "optB88-vdW": 2.22, "HSE06-D3(BJ)": 1.83, "ωB97M-V": 2.35, "spread": "0.52 eV (24%)"}, "vibrations": "calculated", "log10_rate_per_molecule_per_second": {"r²SCAN+rVV10": [-17.4, -13.4, -10.6], "rev-vdW-DF2": [-17.2, -13.2, -10.5], "optB88-vdW": [-17.5, -13.5, -10.7], "HSE06-D3(BJ)": [-16.8, -12.9, -10.2], "ωB97M-V": [-17.7, -13.3, -10.6], "spread": [0.9, 0.6, 0.5]}, "notes_on_the_results": {"doubts": ["The layer is crowded, in that its weakest molecule gains 0.7 eV less than a lone one in r²SCAN+rVV10. Any one molecule's loss can relieve that, so a fast loss may only thin the layer."]}}}}, "precursor_on_a_full_layer": {"Ru(0001)": {"not_searched": ["The clean face's reaction Ru(EtCp)₂ → Ru(EtCp)* + EtCp* wasn't searched here."], "whole_molecule": {"held_by": "no bond or hydrogen bond, going by distances", "shortest_distances_Å": {"its H to an inhibitor's O": 2.42}, "height_of_its_Ru_above_the_undisturbed_layer's_highest_heavy_atom_Å": 0.5, "bader_charge_of_the_bound_molecule_e": -0.01, "binding_energy_eV": {"r²SCAN+rVV10": -0.95, "rev-vdW-DF2": -0.85, "optB88-vdW": -1.17, "spread": "0.32 eV (34%)"}, "vibrations": "estimated", "desorption": {"log10_prefactor_per_second_at_250_C": 18.2, "log10_rate_constant_per_second": {"r²SCAN+rVV10": [8.3, 10.2, 11.5], "rev-vdW-DF2": [9.5, 11.2, 12.3], "optB88-vdW": [5.7, 8.1, 9.7], "spread": [3.1, 2.6]}}}, "other_reactions": [{"equation": "[C₅H₆O₂]H* + Ru(EtCp)₂ → [C₅H₆O₂]Ru(EtCp)* + EtCpH, where the inhibitor's group is in square brackets", "r²SCAN+rVV10": {"reaction_energy_with_the_by_product_in_the_gas_eV": 2.41}}]}, "Al₂O₃": {"note": "These take the layer as given, though r²SCAN+rVV10 doesn't show it to stay at 150 or 250 or 350 °C.", "cell": "1.11 nm², with 159 atoms in the slab and its layer, 1×1 k-points and a cutoff of 540 eV", "doubts": ["Some of these results are doubtful; see the notes after them."], "whole_molecule": {"held_by": "no bond or hydrogen bond, going by distances", "shortest_distances_Å": {"its C to an inhibitor's H": 2.54}, "height_of_its_Ru_above_the_undisturbed_layer's_highest_heavy_atom_Å": 2.5, "bader_charge_of_the_bound_molecule_e": 0.0, "binding_energy_eV": {"r²SCAN+rVV10": -0.71, "rev-vdW-DF2": -0.66, "optB88-vdW": -0.96, "HSE06-D3(BJ)": -0.76, "ωB97M-V": -0.83, "spread": "0.30 eV (42%)"}, "vibrations": "estimated", "desorption": {"log10_prefactor_per_second_at_250_C": 18.2, "log10_rate_constant_per_second": {"r²SCAN+rVV10": [11.1, 12.5, "at once"], "rev-vdW-DF2": [11.7, 13.0, "at once"], "optB88-vdW": [8.1, 10.1, 11.4], "HSE06-D3(BJ)": [10.5, 12.0, 13.0], "ωB97M-V": [9.7, 11.3, 12.4], "spread": [3.6, 2.9, null]}}}, "notes_on_the_results": {"doubts": ["The bound precursor comes within 2.4 Å of its periodic image, so its energy includes that contact."]}}}, "precursor_on_a_layer_with_one_molecule_missing": {"Al₂O₃": {"note": "These take the layer as given, though r²SCAN+rVV10 doesn't show it to stay at 150 or 250 or 350 °C.", "cell": "1.11 nm², with 147 atoms in the slab and its layer, 1×1 k-points and a cutoff of 540 eV", "whole_molecule": {"held_by": "no bond or hydrogen bond, going by distances", "shortest_distances_Å": {"its H to an inhibitor's H": 2.06}, "height_of_its_Ru_above_the_undisturbed_layer's_highest_heavy_atom_Å": 1.4, "bader_charge_of_the_bound_molecule_e": 0.0, "binding_energy_eV": {"r²SCAN+rVV10": -0.76, "rev-vdW-DF2": -0.65, "optB88-vdW": -0.95, "HSE06-D3(BJ)": -0.77, "ωB97M-V": -0.87, "spread": "0.30 eV (39%)"}, "vibrations": "estimated", "desorption": {"log10_prefactor_per_second_at_250_C": 18.2, "log10_rate_constant_per_second": {"r²SCAN+rVV10": [10.5, 12.0, 13.0], "rev-vdW-DF2": [11.8, "at once", "at once"], "optB88-vdW": [8.3, 10.2, 11.5], "HSE06-D3(BJ)": [10.4, 11.9, 12.9], "ωB97M-V": [9.2, 11.0, 12.1], "spread": [3.5, null, null]}}}}}, "comparison": {"about": "These are calculated steps on ideal slabs, and no forecast of whether or where a film grows, even where the methods agree. A rule that we built on such steps called 22 of 50 published cases of selective deposition rightly (44%), where always saying “no selectivity” gets 25. What follows comes from the same states as the rates above. The precursor's uptake is how often an empty site gains it for at least a second. Where the bound molecule stays that long, every collision is assumed to count, less any that a calculated saddle before that state turns back. Otherwise it's the collisions times the chance of its likeliest reaction that leaves its central atom there. It has a range where a product can fall back or carry that atom off, or where the whole molecule, if it ignored its neighbours, would fill most sites but leaves within a second, as the further step that uses that state up takes a second or no time. Where r²SCAN+rVV10 has a by-product leave within that second, its calculated exit is the further step, and gives no range. By our own criterion the inhibitor stays where a lone molecule takes the layer's form within 100 s at 100 Pa, and then can't return to the gas within a second. A form that loses an H to a metal, or an acidic one to a bare metallic nitride's N or a metal's adsorbed O (whose hop to the metal is assumed), stays instead unless it's over 0.2 eV uphill in free energy, with that H adsorbed or gone as H₂ at 0.1 Pa, and always where we lack the H's energy. The layer is then taken to be complete, unless heat removes one of its molecules, or takes one over the top of a scission on a metal (other than a β hydrogen's), within a second, which may only thin it, and the precursor then has no rate. Nor has it where a form that wouldn't last crosses such a top, or loses one of two fragments other than H, sooner than it returns to the gas. Otherwise, where no form stays the surface is taken to be clean, though a few molecules may still break there, and where only another form does, whose layer wasn't calculated, the precursor has no rate. A layer is full by our own cut-off on what a further molecule gains, and a missing molecule's site is as it was before the inhibitor came. Further bonds, cross-links and reactions of a molecule's leftover ligands are left out, and only a few sorts of loss were searched. A form that has given off a by-product is assumed not to return, though on a hydroxylated oxide it might, by taking a neighbouring OH's proton.", "the_inhibitor's_fate": {"Ru(0001)": {"note": "These leave out its decomposition, which has no calculated rate.", "r²SCAN+rVV10": ["stays unless it decomposes", "stays unless it decomposes", "stays unless it decomposes"], "rev-vdW-DF2": ["stays unless it decomposes", "stays unless it decomposes", "stays but may not fill its layer"], "optB88-vdW": ["stays unless it decomposes", "stays unless it decomposes", "stays but may not fill its layer"]}, "Al₂O₃": {"r²SCAN+rVV10": ["thins or decomposes", "thins or decomposes", "thins or decomposes"], "rev-vdW-DF2": ["thins or decomposes", "thins or decomposes", "thins or decomposes"], "optB88-vdW": ["thins or decomposes", "thins or decomposes", "thins or decomposes"], "HSE06-D3(BJ)": ["thins or decomposes", "thins or decomposes", "thins or decomposes"], "ωB97M-V": ["thins or decomposes", "thins or decomposes", "thins or decomposes"]}}, "log10_of_the_precursor's_uptake_on_Ru(0001)_over_that_on_Al₂O₃": {"without the inhibitor": {"r²SCAN+rVV10": [17.6, 15.4, 13.9], "rev-vdW-DF2": [18.5, 16.1, 14.5], "optB88-vdW": ["0.0 to 14.1", 12.2, 11.2], "spread": [18.5, 3.9, 3.3]}}, "at_250_C": {"the inhibitor": "By r²SCAN+rVV10, on Ru(0001) the inhibitor stays unless it decomposes, and on Al₂O₃ it thins or decomposes. On Ru(0001) no rate is given for the layer's loss by heat or H₂. On Al₂O₃ heat removes a better-held molecule of the layer in about 10^-3 s (C₅H₇O₂* + H* → Hacac, +1.2 eV), which may only thin it, as it's crowded. What that leaves can differ from the calculated gap. The film's own surface is like Ru(0001), so in this model further doses of the inhibitor would fare on the film as they do there.", "without the inhibitor": "By r²SCAN+rVV10, on Ru(0001) the precursor binds by 3.2 eV and stays, and is assumed to be taken up at every collision, which is an upper limit, as any barrier on its way in is left out. On Ru(0001) its bound state already has a bond far longer than in the gas, and so is partly reacted. On Al₂O₃ the precursor is taken up by reacting (O–H* + Ru(EtCp)₂ → O–Ru(EtCp)* + EtCpH), at under 10^-10 s⁻¹. Its calculated uptake is at least tenfold faster on Ru(0001) by all 3 methods."}}, "run_times": {"about": "Measured hours of all the calculations that this pair draws on, most of which other records share. A card is a GPU.", "programs": ["dft", "dft", "PET-MAD-S 1.6.0", "simple-dftd3 1.7"], "r²SCAN+rVV10": {"core_hours": 2059.09, "card_hours": 0.26}, "rev-vdW-DF2": {"core_hours": 219.9}, "optB88-vdW": {"core_hours": 226.06}, "HSE06-D3(BJ)": {"core_hours": 7.77, "card_hours": 0.17}, "ωB97M-V": {"core_hours": 25.48, "card_hours": 0.28}, "searches, and other runs": {"core_hours": 783.08, "card_hours": 0.35}}}